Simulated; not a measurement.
{"formula": "Y3CoSn", "space_group": "P2_1/m", "property": "Mössbauer parameters", "of": {"nucleus": "119Sn"}, "method": {"name": "r²SCAN", "program": "dft", "known_error": "In our tests its isomer shifts missed 27 measured ones by 0.12 mm/s on average, and its splittings were typically a quarter off, and too large for tin(II)."}, "notes": ["The parameters are for atoms at rest. Velocities are for the γ ray of 23.87 keV. The splitting has the sign of eQVzz, for the excited level's tabulated quadrupole moment Q of −132 mb (Stone, IAEA, INDC(NDS)-0833, 2021).", "The hyperfine field rests on the calculated magnetic order, leaves out its orbital and dipolar parts, and isn't given as a value. At Sb in Pd₂MnSb it was 15% too large (Phys. Rev. C 13, OSTI 7362589).", "The isomer shift is against CaSnO₃ or SnO₂, from the density at the nucleus by a straight line that is fitted to the measured shifts of 27 sites. How well it ranks similar crystals hasn't been tested.", "Spin–orbit coupling is left out, which can move the gradients at and beside Sn. In our tests it moved some heavy elements' by next to nothing, and Bi's in Bi₂Se₃ by over half.", "The gradients are those of the magnetic state, whose order, uneven filling of the orbitals or slight distortion can give a site a gradient or an asymmetry that the structure's symmetry forbids.", "Where the asymmetry is near 1, the signs and Vzz's axis say little.", "The remaining notes are on the crystal's structure and ground state.", "r²SCAN puts the magnetic metals Cr, Fe and Co too low in energy beside many of their compounds, so one that has been made can seem unstable, most of all where that element is among its competing phases.", "r²SCAN can give a metal moments that are too large, or that the real one lacks, and can choose the wrong order."], "structure": {"cell": {"a": 8.106, "b": 4.409, "c": 8.178, "beta": 117.95}, "sites": [["Y", "2e", 0.0621, 0.25, 0.2145], ["Y", "2e", 0.3094, 0.25, 0.8876], ["Y", "2e", 0.6499, 0.25, 0.4231], ["Co", "2e", 0.0277, 0.25, 0.5347], ["Sn", "2e", 0.668, 0.25, 0.821]], "relaxed_in": "r²SCAN", "starting_structure": "a calculated one from the Alexandria database"}, "values": {"sites": {"Sn": {"isomer_shift_mm_per_s": 1.74, "quadrupole_splitting_mm_per_s": 0.25, "Vzz_1e21_V_per_m2": -2.64, "asymmetry": 0.89, "Vzz_axis": "at 33° to its shortest bond (to Y)", "contact_hyperfine_field_T": null}}}, "ground_state": {"method": "r²SCAN", "program": "dft", "energy_above_hull_meV_per_atom": 43, "magnetic_order": "ferromagnetic"}, "notes_on_the_results": {"notes": ["At Sn the calculation gives a contact hyperfine field of −7.4 T, counted as positive along the crystal's net spin moment.", "By Löwdin's projections, Sn's valence shell holds 1.35 s and 3.42 p electrons, of which the p orbital along the axis of Vzz holds 1.15 electrons, and the two across it 1.14 each on average. These counts move charge from anions to cations, so they compare only between sites with like neighbours, and to about 0.03 electron. In our tests an imbalance of under 0.2 electron followed the gradient poorly. In a few test crystals an s electron was worth about +3.6 mm/s of shift, and a p electron −0.4."]}, "run_times": {"this_property": ["r²SCAN single point with electric field gradients, 2 runs (10 atoms, spin-polarised): 1.9 min (768 k-points) and 2.7 min (1,600 k-points) on 16 vCPUs (AMD EPYC).", "r²SCAN single point (10 atoms, 336 k-points, spin-polarised): 68 s on 16 vCPUs (AMD EPYC).", "Together these used 91 vCPU-minutes."]}}